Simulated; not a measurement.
{"formula": "AgBiZnF6", "space_group": "P-31c", "property": "effective masses", "method": {"name": "r²SCAN without spin–orbit coupling or phonons, as the bare bands' conductivity masses, averaged over each edge's carriers at 300 K", "program": "The DFT code and BoltzTraP2 26.3.1"}, "notes": ["A carrier's mass is the harmonic mean over directions.", "The distance to the next band is the least at one k-point, among the states within 0.1 eV of the edge.", "Spin–orbit coupling on its heavy atoms can change the masses markedly.", "Spin–orbit coupling splits a degenerate valence top, and can make the holes' density-of-states mass lighter.", "The remaining notes are on the crystal's structure and ground state.", "r²SCAN puts Cu's and Ag's filled d levels too high, so such a compound's gap is typically 1 to 2 eV too narrow, and can close.", "With spin–orbit coupling a gap in r²SCAN is usually too narrow, so it needn't be nearer the real one than the gap without."], "caution": "Some of these results are doubtful; see the notes after them.", "values": {"electron_mass_mₑ": 1.1, "electron_masses_by_direction_mₑ": {"in the ab plane": 0.88, "along c": 1.8}, "electron_density_of_states_mass_mₑ": 1.1, "effective_density_of_conduction_states_at_300_K_per_cm3": 2.8e+19, "conduction_bottom_at": "Γ", "distance_to_the_next_conduction_band_eV": 0.34, "hole_mass_mₑ": 15, "hole_masses_by_direction_mₑ": {"in the ab plane": 22, "along c": 9.6}, "hole_density_of_states_mass_mₑ": 28, "effective_density_of_valence_states_at_300_K_per_cm3": 3.7e+21, "valence_top_at": "Γ", "distance_to_the_next_valence_band_eV": 0.0}, "structure": {"cell": {"a": 5.835, "c": 9.334}, "sites": [["Ag", "2b", 0, 0, 0], ["Bi", "2c", "1/3", "2/3", 0.25], ["Zn", "2d", "2/3", "1/3", 0.25], ["F", "12i", 0.0307, 0.3795, 0.6336]], "relaxed_in": "r²SCAN", "starting_structure": "a calculated one from the Alexandria database"}, "ground_state": {"method": "r²SCAN", "program": "dft", "energy_above_hull_meV_per_atom": 95, "magnetic_order": "none"}, "notes_on_the_results": {"notes": ["Two bands meet at the valence top.", "HSE06 puts the valence top at M, so the holes' masses may differ from these."], "on_the_method": {"known_error": "We have no test on bands as narrow as its holes', whose masses depend strongly on the functional, and whose real carriers often hop as small polarons."}}, "run_times": {"this_property": ["r²SCAN single point with band energies, 2 runs (18 atoms, 48 k-points): 10 s (bands at 1 k-point) and 17 s (bands at 32 k-points) on 4 vCPUs (AMD EPYC).", "r²SCAN single point with band energies, 4 runs (18 atoms, 48 k-points): from 12 s (bands at 83 k-points) to 35 s (bands at 320 k-points) on 16 vCPUs (AMD EPYC), summing to 87 s.", "BoltzTraP2, band interpolation and Boltzmann transport (18 atoms, 6 bands, 221 irreducible k-points): 6 s on 4 vCPUs (AMD EPYC).", "Together these used 25 vCPU-minutes."]}}